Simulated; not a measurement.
{"formula": "Na5U2Cl12", "space_group": "P-1", "property": "band gap", "method": {"name": "HSE06, without phonons or spin–orbit coupling", "program": "dft", "known_error": "We have no test on such magnets, and in our tests on four magnetic dioxides of actinides HSE06 missed the measured gap by 0.3 eV on average."}, "notes": ["The least direct gap is taken within one spin.", "HSE06 with spin–orbit coupling isn't set up here for magnets.", "Spin–orbit coupling, which is left out, splits a partly filled f shell, and may change this gap markedly.", "Coordinates of k are in the reciprocal axes of the conventional cell.", "The remaining notes are on the crystal's structure and ground state.", "The ground state's moments on uranium are the spins alone, without the orbital moments that spin–orbit coupling brings. The real moments on uranium, and their order, may be quite different, or they may vanish.", "r²SCAN+U can choose the wrong magnetic order, or give one to a crystal that really has none."], "caution": "The crystal's structure or ground state is in some doubt; see the notes after the results.", "structure": {"cell": {"a": 6.885, "b": 7.83, "c": 9.918, "alpha": 68.18, "beta": 85.12, "gamma": 73.28}, "sites": [["Na", "1a", 0, 0, 0], ["Na", "2i", 0.013, 0.7289, 0.5228], ["Na", "2i", 0.4993, 0.5265, 0.2058], ["U", "2i", 0.4864, 0.0074, 0.2468], ["Cl", "2i", 0.2009, 0.819, 0.2586], ["Cl", "2i", 0.2055, 0.3325, 0.2332], ["Cl", "2i", 0.2892, 0.3638, 0.5891], ["Cl", "2i", 0.2948, 0.7442, 0.9114], ["Cl", "2i", 0.3, 0.9167, 0.5493], ["Cl", "2i", 0.3026, 0.183, 0.9457]], "relaxed_in": "r²SCAN+U (U = 1 eV on uranium)", "starting_structure": "a calculated one from the Alexandria database"}, "values": {"band_gap_eV": 0.15, "gap_type": "indirect, but nearly direct", "valence_top_at": "zone-boundary point k = (0, 0.5, 0.5)", "conduction_bottom_at": "zone-boundary point k = (0.5, 0.5, 0.5)", "least_direct_gap_eV": 0.17, "least_direct_gap_at": "zone-boundary point k = (0, 0.5, 0.5)", "band_gap_with_spin_orbit_eV": null, "sizes_of_the_largest_moments_within_atomic_spheres_μB": {"U": 2.29}}, "ground_state": {"method": "r²SCAN+U", "program": "dft", "energy_above_hull_meV_per_atom": 13, "band_gap_eV": 0.0, "band_gap_with_spin_orbit_eV": 0.0, "magnetic_order": "ferromagnetic", "kind_of_order_is_decided_in_this_method": false}, "notes_on_the_results": {"notes": ["Both edges belong to the majority spin.", "The remaining notes are on the crystal's structure and ground state.", "The magnetic order is undecided, since the lowest states are too close to rank with confidence.", "The crystal comes out as a metal with its U, which suits insulators: a U favours moments, and an order of charges or orbitals that would open a gap can be missed."]}, "run_times": {"this_property": ["HSE06 single point with band energies, 3 runs (19 atoms, 36 k-points, spin-polarised): from 29 min (bands at 8 k-points) to 36 min (bands at 7 k-points) on 32 vCPUs (Intel Xeon), summing to 94 min.", "PBEsol+U single point, 2 runs (19 atoms, 8 k-points, spin-polarised): 38 s to 2.1 min each on 4 vCPUs (Intel Xeon).", "PBEsol+U search for the lowest filling of the orbitals (19 atoms, 8 k-points, spin-polarised, light settings): 3.6 min on 4 vCPUs (Intel Xeon).", "Together these used 50 vCPU-hours."]}}